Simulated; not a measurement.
{"formula": "Li3Fe(BO3)2", "space_group": "P-1", "property": "altermagnetism and spin splitting", "method": {"name": "r²SCAN+U (U = 2.5 eV on Fe)", "program": "dft", "known_error": "Its classing of a given order agreed with a second analysis for all 137 antiferromagnets in our tests, so it is as sure as the calculated order and structure."}, "notes": ["The remaining notes are on the crystal's structure and ground state.", "In our tests on oxides, the gap in r²SCAN with a U missed measured ones by 0.5 eV on average, and was about as often too wide as too narrow.", "r²SCAN+U can choose the wrong magnetic order, or give one to a crystal that really has none."], "caution": "The crystal's structure or ground state is in some doubt; see the notes after the results.", "values": {"is_altermagnet": false, "largest_spin_moment_within_a_sphere_μB": 3.79}, "structure": {"cell": {"a": 4.983, "b": 6.218, "c": 7.898, "alpha": 75.09, "beta": 89.48, "gamma": 89.63}, "sites": [["Li", "2i", 0.1684, 0.2587, 0.3894], ["Li", "2i", 0.1764, 0.9655, 0.7393], ["Li", "2i", 0.3223, 0.0973, 0.0736], ["Fe", "2i", 0.3511, 0.4476, 0.7312], ["B", "2i", 0.1642, 0.6773, 0.0865], ["B", "2i", 0.3363, 0.8312, 0.4277], ["O", "2i", 0.115, 0.3211, 0.9117], ["O", "2i", 0.2034, 0.9913, 0.3129], ["O", "2i", 0.2192, 0.7206, 0.5878], ["O", "2i", 0.2889, 0.5155, 0.2187], ["O", "2i", 0.3044, 0.8305, 0.968], ["O", "2i", 0.3953, 0.2262, 0.6006]], "relaxed_in": "r²SCAN+U (U = 2.5 eV on Fe)", "starting_structure": "a calculated one from the Alexandria database"}, "ground_state": {"method": "r²SCAN+U", "program": "dft", "energy_above_hull_meV_per_atom": 30, "magnetic_order": "antiferromagnetic"}, "notes_on_the_results": {"notes": ["In the calculated order, spins are opposed in all of the Fe–Fe pairs at 3.83 Å and in all at 4.71 Å. The real crystal's pattern can be another.", "It isn't an altermagnet, since a translation takes one spin's atoms to the other's, which makes the two spins' bands the same at every k-point. None of the orders that were searched is one.", "The remaining notes are on the crystal's structure and ground state.", "Another structure of this formula, one from the Materials Project in space group P2_1/c, lies 20 meV per atom below the crystal."]}}